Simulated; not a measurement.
{"formula": "C4H6CdO6", "space_group": "P-1", "property": "relaxed structure and formation energy", "method": {"name": "r²SCAN+rVV10", "program": "dft", "known_error": "On molecular and organic crystals with hydrogen in our tests, none with a Hubbard U, it put 14 formation energies 0.1 eV per atom below their measured enthalpies, and made volumes 5% too small, on average. Its competing phases and elements may have used one too. Put on one zero, their energies agreed within 0.13 meV per atom in nine of ten, but about one magnetic run in fifty ended in another state."}, "notes": ["The hull is built from a list of measured and predicted phases of these elements, in the same method. Most of those were relaxed by a learned potential and then loosely by DFT, which in a few left the potential's cell as it was.", "The formation energy leaves out zero-point energy, which matters with so much hydrogen.", "An organic compound can lie far above the hull and still keep, since its bonds change only over high barriers.", "The groups are judged by their atoms' distances, and leave out bonds to metals.", "A label such as H1 counts that element's sites, in the structure's order.", "The formation energy is relative to hcp Cd, H₂ molecules, graphite and O₂ molecules.", "The gap in r²SCAN+rVV10 is typically 20 to 30% too narrow, by our tests."], "structure": {"cell": {"a": 6.531, "b": 7.634, "c": 7.623, "alpha": 69.29, "beta": 90.03, "gamma": 68.73}, "sites": [["Cd", "2i", 0.1564, 0.3216, 0.3915], ["H", "2i", 0.146, 0.7795, 0.028], ["H", "2i", 0.167, 0.7858, 0.7227], ["H", "2i", 0.2385, 0.5496, 0.8503], ["H", "2i", 0.4342, 0.832, 0.4088], ["H", "2i", 0.4224, 0.6433, 0.5741], ["H", "2i", 0.4869, 0.2046, 0.8526], ["C", "2i", 0.0344, 0.9044, 0.0619], ["C", "2i", 0.0438, 0.1528, 0.7521], ["C", "2i", 0.3551, 0.1883, 0.1188], ["C", "2i", 0.4658, 0.0989, 0.9834], ["O", "2i", -0.0176, 0.6616, 0.3302], ["O", "2i", 0.1376, 0.0263, 0.6789], ["O", "2i", 0.1884, 0.652, 0.7189], ["O", "2i", 0.2906, 0.3777, 0.0749], ["O", "2i", 0.324, 0.0755, 0.2756], ["O", "2i", 0.48, 0.3128, 0.5129]], "relaxed_in": "r²SCAN+rVV10", "before_relaxation": {"source": "a measured one from the Crystallography Open Database", "space_group": "P-1", "cell": {"a": 6.757, "b": 7.544, "c": 7.809, "alpha": 68.54, "beta": 86.53, "gamma": 69.96}, "sites": [["Cd", "2i", 0.1466, 0.3172, 0.3895], ["H", "2i", 0.141, 0.802, 0.019], ["H", "2i", 0.17, 0.756, 0.725], ["H", "2i", 0.204, 0.574, 0.837], ["H", "2i", 0.466, 0.819, 0.434], ["H", "2i", 0.468, 0.65, 0.57], ["H", "2i", 0.488, 0.19, 0.881], ["C", "2i", 0.0342, 0.9058, 0.0603], ["C", "2i", 0.0371, 0.1562, 0.7501], ["C", "2i", 0.3489, 0.1832, 0.1221], ["C", "2i", 0.463, 0.0977, 0.984], ["O", "2i", 0.0101, 0.6562, 0.3409], ["O", "2i", 0.1426, 0.0297, 0.6819], ["O", "2i", 0.1777, 0.6503, 0.7233], ["O", "2i", 0.2749, 0.3725, 0.0775], ["O", "2i", 0.3222, 0.0653, 0.279], ["O", "2i", 0.4549, 0.3142, 0.4982]]}}, "values": {"formation_energy_eV_per_atom": -0.893, "energy_above_hull_meV_per_atom": 127, "cohesive_energy_eV_per_atom": 4.62, "band_gap_eV": 3.15, "gap_is_direct": false, "least_direct_gap_eV": 3.16, "density_g_per_cm3": 2.66, "volume_Å3_per_atom": 9.64, "magnetic_order": "none", "covalent_groups_of_non_metals_per_formula_unit": {"C4H2O4": 1, "H2O": 2}, "dimensions_of_bonding": 2, "is_polar": false, "nearest_neighbours_Å": {"H–O": 0.98, "H–C": 1.08, "C–O": 1.25, "Cd–O": 2.28}, "neighbours": {"Cd": "7 O at 2.28 to 2.57 Å [distorted CdO₇ pentagonal bipyramid]", "H1 and H6": "1 C at 1.08 to 1.09 Å", "H2, H3 and H4": "1 O at 0.99 Å, facing 1 O at 1.64 to 1.69 Å (O–H···O 167 to 173°)", "H5": "1 O at 0.98 Å, facing 1 O at 1.88 Å (O–H···O 161°)", "C1 and C4": "1 H at 1.08 to 1.09 Å and 2 C at 1.33 to 1.48 Å (C–C–C 123°)", "C2 and C3": "2 O at 1.25 to 1.28 Å (121° apart) and 1 C at 1.48 Å", "O1": "1 C at 1.28 Å and 2 Cd at 2.29 and 2.33 Å", "O2 and O4": "1 C at 1.25 to 1.26 Å and 1 Cd at 2.51 to 2.57 Å (C–O–Cd 87 to 88°)", "O3 and O6": "2 H at 0.98 to 0.99 Å (106 to 108° apart) and 1 Cd at 2.28 to 2.32 Å", "O5": "1 C at 1.27 Å and 1 Cd at 2.28 Å (C–O–Cd 98°)"}, "shortest_distances_of_other_pairs_Å": {"Cd–C": 2.75, "Cd–Cd": 3.67}, "lowest_mixture_of_other_formulas": [{"formula": "H2O", "space_group": "R-3", "share_of_atoms": 0.529, "formation_energy_eV_per_atom": -1.067, "structure_is_from": "the Materials Project"}, {"formula": "CdCO3", "space_group": "R-3c", "share_of_atoms": 0.294, "formation_energy_eV_per_atom": -1.547, "structure_is_from": "the Materials Project"}, {"formula": "C", "share_of_atoms": 0.176}], "energy_above_that_mixture_meV_per_atom": 127}, "measured": ["Measured at an unlisted temperature: a = 6.757 Å, b = 7.544 Å, c = 7.809 Å, α = 68.54°, β = 86.53° and γ = 69.96° (Michaelides et al., Chemical Communications, 2004; COD 7111399). The relaxed volume is 5.6% smaller. In the measured cell, the relaxed fractional coordinates put every atom but H within 0.21 Å of its measured place, and every H within 0.33 Å. A measured place of H is often rough, above all where it was found with X-rays, which hardly see H and put it too near the atom that it is bonded to."], "notes_on_the_results": {"notes": ["DFT reaches this structure both by itself and after a learned potential has taken the relaxation's first steps. No distortion of lower symmetry was looked for, except any that an order of spins or orbitals brings, so the crystal may be unstable against one.", "Its volume ends 6% smaller than in the measured structure from which it began. The calculation leaves out thermal and zero-point expansion.", "Through its 7 O, Cd shares an edge with 1 Cd. That count leaves out C.", "The strongest bonds, judged by their lengths, form layers, and the shortest contact between those is H–O at 1.64 Å. Between atoms other than H it is O–O at 2.62 Å.", "No other structure of this formula was found to lie lower.", "No moments survive from a start with parallel spins.", "The band gap is indirect, from a point near k = (0.05, −0.15, 0.24) to the zone-boundary point k = (0, 0, 0.5). At their nearest, the two edges' k-points lie 0.23 Å⁻¹ apart. The least direct gap lies at a point near k = (0.01, 0.17, −0.29). Here k is in the reciprocal axes of the conventional cell."]}, "run_times": {"relaxation_and_ground_state": ["The learned potential PET-MAD, first guess at the structure, which DFT may not use (34 atoms): 20 s on 4 vCPUs (AMD EPYC).", "r²SCAN+rVV10 single point, 2 runs (34 atoms, 36 k-points, spin-polarised): 8 to 11 s each on 16 vCPUs (AMD EPYC).", "r²SCAN+rVV10 relaxation, 5 runs (34 atoms): from 6 s (3×3×3 k-mesh, 2 steps) to 25 s (36 k-points, 12 steps) on 16 vCPUs (AMD EPYC), summing to 73 s.", "r²SCAN+rVV10 single point with band energies, 2 runs (34 atoms, 36 k-points): 10 s (bands at 47 k-points) and 18 s (bands at 145 k-points) on 16 vCPUs (AMD EPYC).", "Together these used 33 vCPU-minutes."]}}